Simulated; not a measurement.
{"formula": "V2(PO4)3", "space_group": "P-1", "property": "effective masses", "method": {"name": "r²SCAN+U without spin–orbit coupling or phonons, as the bare bands' conductivity masses, averaged over each edge's carriers at 300 K", "program": "The DFT code and BoltzTraP2 26.3.1"}, "notes": ["A carrier's mass is the harmonic mean over directions.", "The distance to the next band is the least at one k-point, among the states within 0.1 eV of the edge.", "A density-of-states mass is that of one band with both spins which would hold as many carriers.", "The moments are held in their order, which a real crystal may have lost at 300 K. Another order, even of nearly the same energy, can halve or double a heavy mass.", "Values are capped at 50 mₑ. A heavier mass is only rough, and the interpolation's noise can make it far too light.", "These masses can depend strongly on the U, and with the same U two codes differed by a quarter in one of our tests. Real carriers in such a crystal may hop as small polarons, which are left out.", "Coordinates of k are in the reciprocal axes of the conventional cell.", "The remaining notes are on the crystal's structure and ground state.", "r²SCAN+U can choose the wrong magnetic order, or give one to a crystal that really has none.", "A U can give moments to a compound with one d electron that really has none, as it does the metal SrVO₃, and VO₂, whose ions really pair."], "caution": "Some of these results are doubtful; see the notes after them.", "values": {"electron_mass_mₑ": 8.9, "electron_masses_by_direction_mₑ": {"at 10° from [1−10]": 5.8, "at 6° from [111]": 9.7, "at 21° from [10−1]": 17}, "electron_density_of_states_mass_mₑ": 8.3, "effective_density_of_conduction_states_at_300_K_per_cm3": 5.9e+20, "conduction_bottom_at": "near k = (0.22, 0.3, −0.04)", "distance_to_the_next_conduction_band_of_its_spin_eV": 0.0, "distance_to_the_conduction_bottom_of_the_other_spin_eV": 0.09, "hole_mass_mₑ": 27, "hole_masses_by_direction_mₑ": {"at 14° from [1−10]": 16, "at 15° from [01−1]": 32, "along [111]": "over 50"}, "hole_density_of_states_mass_mₑ": 9.9, "effective_density_of_valence_states_at_300_K_per_cm3": 7.8e+20, "valence_top_at": "zone-boundary point k = (0.5, 0.5, 0)", "distance_to_the_next_valence_band_of_its_spin_eV": 0.12, "distance_to_the_valence_top_of_the_other_spin_eV": 1.02}, "structure": {"cell": {"a": 8.286, "b": 8.318, "c": 8.601, "alpha": 61.39, "beta": 61.51, "gamma": 60.27}, "sites": [["V", "2i", 0.1398, 0.1332, 0.0838], ["V", "2i", 0.354, 0.3627, 0.4272], ["P", "2i", 0.0235, 0.4673, 0.2538], ["P", "2i", 0.2489, 0.9702, 0.7509], ["P", "2i", 0.4685, 0.7507, 0.2512], ["O", "2i", 0.0088, 0.3637, 0.9224], ["O", "2i", 0.0917, 0.9044, 0.7714], ["O", "2i", 0.0992, 0.2741, 0.2171], ["O", "2i", 0.1618, 0.5298, 0.5807], ["O", "2i", 0.1871, 0.4676, 0.2918], ["O", "2i", 0.1932, 0.992, 0.9402], ["O", "2i", 0.2315, 0.1653, 0.5984], ["O", "2i", 0.2684, 0.9107, 0.235], ["O", "2i", 0.3736, 0.1846, 0.9252], ["O", "2i", 0.4476, 0.813, 0.716], ["O", "2i", 0.4763, 0.5585, 0.265], ["O", "2i", 0.4882, 0.7436, 0.4227]], "relaxed_in": "r²SCAN+U (U = 1 eV on V)", "starting_structure": "a calculated one from the Alexandria database"}, "ground_state": {"method": "r²SCAN+U", "program": "dft", "energy_above_hull_meV_per_atom": 25, "magnetic_order": "ferromagnetic", "kind_of_order_is_decided_in_this_method": false}, "notes_on_the_results": {"notes": ["Holes, whose edge lies at the zone-boundary point k = (0.5, 0.5, 0): 15.7 mₑ at 14° from [1−10], 32.0 at 15° from [01−1] and 68 along [111], with a harmonic mean of 27.4. Their density-of-states mass, that of one band with both spins which would hold as many carriers as all their valleys do, is 9.88 mₑ. At the edge's own wavevector, the next band of its spin lies 0.23 eV lower. Among the states within 0.1 eV of the edge, that vertical distance falls to about 0.12 eV. The other spin's edge lies about 1.02 eV lower.", "HSE06 puts the conduction bottom at zone-boundary point k = (0, 0, 0.5), so the electrons' masses may differ from these.", "The gap of these bands, 0.75 eV, is well under HSE06's, 2.06, but HSE06 can overstate the gaps of such compounds, so either may be the nearer.", "The remaining notes are on the crystal's structure and ground state.", "The magnetic order is undecided, since the lowest states are too close to rank with confidence."], "on_the_method": {"known_error": "We have no test on magnets or on bands as narrow as its electrons' and holes', whose masses depend strongly on the functional and the U, and whose real carriers often hop as small polarons."}}, "run_times": {"this_property": ["r²SCAN+U single point with band energies, 6 runs (34 atoms, 120 k-points, spin-polarised): from 47 s (bands at 2 k-points) to 1.8 min (bands at 320 k-points) on 16 vCPUs (AMD EPYC), summing to 8.0 min.", "BoltzTraP2, band interpolation and Boltzmann transport (34 atoms, 14 bands, 424 irreducible k-points): 7 s on 4 vCPUs (Intel Xeon).", "Together these used 2.1 vCPU-hours."]}}